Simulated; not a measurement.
{"formula": "BaLa2CuS5", "space_group": "I4/mcm", "property": "orbital make-up of the electronic states", "method": {"name": "r²SCAN, with Löwdin's projections of the states", "program": "our DFT code", "known_error": "In our tests on 61 crystals, our DFT code and VASP agreed within 0.05 eV on a centre and 1 point on a share nine times in ten, but another choice of orbitals often changes a share by 10 to 60% of itself, and typically moves a centre by 0.1 eV, or by 0.3 for an early metal's d and 0.7 for a metal's p."}, "notes": ["Our DFT code projects the states on free atoms' orbitals, made orthogonal by Löwdin's method, and our own script averages over energy, so counts and shares are approximate.", "A shell's centre is the mean energy of the middle 80% of its filled states, over all its element's atoms, and its marks are the means around their 10% and 90% points. Its count includes its share of the bonds, so a formally empty shell has one too.", "Energies are from the Fermi level, and states are counted down to −12 eV, or −17 for Ba 5p, La 5d and S 3p. A shell may have gaps between its marks, so its centre is a mean and needn't be a level. Weight in a distant band can pull a mark far out, and the centre too.", "Densities of states are of both spins, and are converged to about 5%, except beside narrow peaks and in dips. Those at the Fermi level are averaged over about 0.1 eV, so beside a steep edge they take in its tail.", "The rest of the states lies in shells that aren't named, such as most elements' outer s, or in no orbital, as between the atoms. Most metals' empty p shells aren't projected on, so their neighbours' counts and shares take in part of that weight.", "The empty d shell of Ba is projected on for the shares, and not for the counts.", "The d shells of Ba and La are wide enough to take in part of the neighbours' states, so their weight in the filled states and at the Fermi level can be too high.", "The f shell of La is empty in the free atom, so its count is mixed in from other states, and its weight in the filled states and at the Fermi level depends much on the projection.", "These states are calculated without spin–orbit coupling, which would split Ba 5p."], "caution": "The crystal's structure or ground state is in some doubt; see the notes after the results.", "values": {"filled_shells": {"Ba 5p": {"electrons_per_atom": 6.0, "centre_eV": -12.52, "lower_mark_eV": -13.0, "upper_mark_eV": -11.6}, "La 5d": {"electrons_per_atom": 1.8, "centre_eV": null, "lower_mark_eV": null, "upper_mark_eV": -1.0}, "La 4f": {"electrons_per_atom": 0.2, "centre_eV": -1.6, "lower_mark_eV": -4.6, "upper_mark_eV": -0.4}, "Cu 3d": {"electrons_per_atom": 9.6, "centre_eV": -2.46, "lower_mark_eV": -3.7, "upper_mark_eV": -0.6}, "S 3p": {"electrons_per_atom": 4.9, "centre_eV": -2.27, "lower_mark_eV": -4.0, "upper_mark_eV": -0.6}}, "states_at_the_fermi_level_per_eV_per_atom": 0.57, "mean_states_per_eV_per_atom_in_ranges_from_the_fermi_level": {"−1.5 to 0 eV": 0.89, "−0.3 to 0 eV": 0.62, "0 to 0.3 eV": 0.37, "0 to 1.5 eV": 0.074}, "shares_at_the_fermi_level_percent": {"S 3p": 60, "Cu 3d": 29, "La 5d": 4, "La 4f": 2, "Ba 5d": 1, "the rest": 4}, "states_at_the_fermi_level_per_eV_per_atom_of_its_element": {"Ba 5d": 0.058, "La 5d": 0.1, "La 4f": 0.058, "Cu 3d": 1.47, "S 3p": 0.62}}, "structure": {"cell": {"a": 7.952, "c": 13.597}, "sites": [["Ba", "4a", 0, 0, 0.25], ["La", "8h", 0.1623, 0.6623, 0], ["Cu", "4b", 0, 0.5, 0.25], ["S", "4c", 0, 0, 0], ["S", "16l", 0.1469, 0.6469, 0.3635]], "relaxed_in": "r²SCAN", "starting_structure": "a calculated one from the Alexandria database"}, "ground_state": {"method": "r²SCAN", "program": "our DFT code", "energy_above_hull_meV_per_atom": 46, "magnetic_order": "antiferromagnetic", "kind_of_order_is_decided_in_this_method": false}, "notes_on_the_results": {"notes": ["Part of La 5d lies far down, among the s bands, which pull its lower mark down to −12.0 eV, and can pull its centre too, which comes out at −3.78 eV, so neither is given as a value.", "Within 1.5 eV of the Fermi level the density of states, per eV and atom and averaged over about 0.1 eV, is highest (1.35) at −1.15 eV. It stays above half of that from −2.38 to −0.68 eV, which reaches beyond those 1.5 eV. Within 1.5 eV of the Fermi level it is lowest (0.000) at +1.05 eV.", "The remaining notes are on the crystal's structure and ground state.", "The magnetic order is undecided, since the lowest states are too close to rank with confidence. DFT often gives a metal weak moments that the real one lacks, so this one's may not be real."]}, "run_times": {"this_property": ["Our DFT code, r²SCAN single point with density of states, 2 runs (36 atoms, 75 k-points, 405-point k-mesh for the density of states, spin-polarised): 3.1 to 3.2 min each on 16 vCPUs (Intel Xeon).", "Of these, the runs added for the analysis of the shells (methods run: r²SCAN) used 51 vCPU-minutes.", "Of these, the runs added for the analysis of the Fermi level (methods run: r²SCAN) used 50 vCPU-minutes.", "A calculation may also rest on runs that weren't added for it."]}}